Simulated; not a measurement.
{"subject": "A step of wet etching: the Zn–Te bond of Zn(OH)(H₂O)₂–TeH, attacked in water by OH⁻, with 3 further water molecules", "context": "The cluster is a free molecule that stands for one site of ZnTe, with no lattice to hold it. A metal starts with at most four neighbours here, fewer than it has in many solids, and so may react far more easily than its film. Its levels include its uptake of water, which is taken to be fast, so they aren't like for like with a nonmetal's. It can take up only the case's own few waters, which it shares with any second metal, so it may still have too few. The etchant is met in TMAH, KOH and ammonia baths. Clusters and etchants are crossed systematically, so this needn't be a workable etch, and one step's rate isn't a film's etch rate.", "cluster_smiles": "[OH][Zn:1](<-[OH2])(<-[OH2])[TeH:2]", "etchant_smiles": "[OH-:3]", "numbered_atoms": "1 is the centre, 2 leaves it, and 3 or an atom like it attacks. Protons on N, O, S and halogens are free to move, so the names are of the starting forms.", "total_charge": -1, "method": {"search": "A learned potential (OrbMol-v2), with a correction for the solvent that we fitted to DFT, searched at random for the complexes, intermediates and saddles, with protons passing directly or by way of the other molecules. It kept only paths on which the named etchant breaks the named bond, though a water may bind the centre too, and which leave the cluster's other bonds whole. So an attack by another of the molecules, on another bond or on a capping group may be faster. Most of that search ran on a quicker network that we taught to copy the potential, which then refined the lowest. A second search tried more of the waters on each metal, and other ways of sharing them and their protons, at the minima and saddles of the likelier paths, and a third did so again at those that then seemed to decide the barrier. DFT converged those that seemed clearly lower, and ωB97M-V chose among them. B3LYP-D4 binds each of a metal's ligands about 10 kJ/mol more weakly than ωB97M-V. That, and its liking for H₃O⁺, were then allowed for in choosing those forms, the paths and the side wells. All structures are closed shells, so no path by way of radicals, or of the solid's own electrons and holes, was searched.", "structures_and_vibrations": "B3LYP-D4 in PySCF, in a C-PCM continuum of water with SMD's radii (but at least 2 Å for metals), then converged the lowest candidates, followed each saddle downhill to both its ends by relaxations in short steps, and gave the vibrations, by differences of its forces. Its basis is def2-SVP on H to F, and def2-TZVP on heavier atoms without the main groups' f functions, with diffuse functions on N, chalcogens and halogens. Every structure, vibration and energy here is from DFT or beyond. ", "energies": "Final energies are single points by PySCF, in the def2-TZVPD basis with density fitting, in SMD's continuum of water at 25 °C, with SMD18's radii for Br and I and at least 2 Å for each metal. Elements past Kr have def2's scalar-relativistic core potentials, and there is no other relativity, no spin–orbit coupling and no counterpoise correction. The second continuum is C-PCM, with 1.2 times the van der Waals radii (1.32 Å for H, and at least 2.4 Å for metals) and no surface tensions. The values in a vacuum are on the same structures. There most ions with two or more negative charges don't bind their last electrons, which only the basis holds in. CCSD(T) is a composite estimate of its basis limit in a vacuum, with ωB97M-V's solvation energy added: Hartree–Fock in quadruple zeta, MP2's correlation extrapolated from triple and quadruple zeta (both by PySCF), and Psi4's DLPNO-CCSD(T) less its local MP2 in triple zeta, with its normal cut-offs, but for a tight one on pairs and looser ones on triples. The bases are jun-cc-pV(n+d)Z for H, B to F and Al to Cl, cc-pwCVnZ for the d block, and aug-cc-pwCVnZ less its highest diffuse shell for the heavier p block, with core potentials from Cu on. The d block's outer cores and the heavier p block's d shells are correlated, and other cores are frozen. On 14 small reactions of ours, the local approximation was 0.014 eV (0.6% of their mean size) from canonical CCSD(T) on average, and at most 0.04 eV (3%), and bound every complex a little too weakly.", "charges_and_bond_orders": "Charges, Wiberg's bond orders (both in intrinsic atomic orbitals) and frontier levels are ωB97M-V's in SMD. Atoms are numbered by their lines in that point's own structure, and angles are in degrees.", "free_energies": "A free energy adds to each method's energy the zero-point and thermal terms of a rigid rotor and harmonic oscillator, with Grimme's free-rotor entropy for soft modes, at 1 mol/L. Each state is the lowest arrangement that was found for it, with no symmetry number or entropy of conformers, so values are for one bond. Changes of conformer and of hydrogen bonds, the moves of protons away from an intermediate's centre or within the reactants' and products' complexes, and a metal's uptake of water are all taken to be fast.", "barriers_and_rates": "The barrier is the largest rise in free energy along the path, from the separate reactants, their complex, or any intermediate that is reached before that rise's top. B3LYP-D4, with estimated thermal terms, judges which minima off the path are so reached. But where such a minimum seemed deep enough to raise the barrier, and its way in lay within about 30 kJ/mol of that top, ωB97M-V at 25 °C settles it for all methods. Every method's barrier is along the path that is lowest by ωB97M-V, which needn't be its own lowest. Rates are Eyring's, with no tunnelling or recrossing. The continuum is that of pure water at 25 °C at every temperature, which is a rough stand-in for a hot or concentrated bath, and its own entropy is counted in the energy. Bringing molecules together costs a gas's entropy here, so a barrier from the separate reactants probably grows too fast with temperature, by roughly 15 kJ/mol in 100 K, and these rates give no reliable activation energy."}, "known_errors": "These calculations missed their check against measurements, in every method. On 31 measured rates of molecules in water, ωB97M-V's barriers are 13 kJ/mol (17%) off on average, which is over a hundredfold in rate. It orders 49 of 53 clearly different pairs of molecules' rates rightly, but its differences are about as far off as the measured ones are large. Against 19 etch rates of Si, Ge and their compounds, each taken as one site's barrier, it's 27 kJ/mol (30%) off, and orders only 16 of 21 clear pairs rightly, so it doesn't predict selectivities. Its 22 activation energies are 30 kJ/mol (51%) too low on average. No molecule tested an oxidation, fluoride's attack on Si, or any bond of Si or Ge but Si–O, and nothing tested HfO₂, ZrO₂, a low-k film or any III–V compound but AlN. For metals, ωB97M-V's barriers are 15 kJ/mol (29%) too low on average for eight exchanges on dissolved Al and Ga. Against nine etch rates of metals' oxides they are 44 (54%) too low, and order only 8 of 14 clear pairs rightly. Water's own path also runs in such a bath, so a barrier above water's doesn't mean that this etchant slows the step. In our own tests, three new searches in place of the one, with an earlier and less thorough way of following them up, moved 102 barriers by 4 kJ/mol (6%) on average, 13 of them by over 10, and by at most 26. Converging and vibrating the structures again in a triple-zeta basis on every atom moved 21 smaller cases' barriers by 1.2 kJ/mol (1.4%) on average, and by at most 4. The forces leave out the grid's response. Adding it, on a finer grid, moved 34 structures' free energies by 0.3 kJ/mol on average (0.4% of a typical barrier), and by at most 3.", "separate_reactants": {"about": "The zero of every level is the cluster alone at 1 mol/L, and the etchant together with its waters at 1 mol/L, each in the continuum. Its metal has taken up no more water there, so the other levels include any that it then binds.", "cluster": {"centre": "Zn2", "centre's_charge": 1.42, "centre's_neighbours": [{"atoms": "Zn2–Te5", "group": "TeH, which leaves", "length_ang": 2.582, "bond_order": 0.44, "charge": -0.66}, {"atoms": "Zn2–O1", "group": "OH", "length_ang": 1.909, "bond_order": 0.22, "charge": -1.22, "hydrogen_bonds_accepted": 0, "angle_from_the_leaving_atom": 132}, {"atoms": "Zn2–O3", "group": "OH₂", "length_ang": 2.134, "bond_order": 0.09, "charge": -0.81, "hydrogen_bonds_accepted": 0, "angle_from_the_leaving_atom": 115}, {"atoms": "Zn2–O4", "group": "OH₂", "length_ang": 2.136, "bond_order": 0.09, "charge": -0.81, "hydrogen_bonds_accepted": 0, "angle_from_the_leaving_atom": 108}], "highest_filled_eV": -8.039, "lowest_empty_eV": 0.614, "imaginary_modes_counted_as_real_per_cm": ["36i", "18i"]}, "etchant_with_its_waters": {"molecules": "OH⁻ + 3 H₂O", "highest_filled_eV": -9.85}}, "mechanism": "hydrolysis, in which the metal's uptake of water isn't counted as a step of its own", "lowest_path_found": [{"point": "the reactants' complex", "molecules": "TeZnH₅O₃⁻ + 4 H₂O", "free_energy_at_25_C_kJ_per_mol": {"ωB97M-V": -25.7, "PBE0-D3(BJ)": -31.3, "r²SCAN-D4": -36.6, "LC-ωPBE-D3(BJ)": -22.5, "ωB97M-V in C-PCM": -48.9}, "energy_without_thermal_terms_by_ωB97M-V_kJ_per_mol": -113.6, "centre": "Zn2", "centre's_charge": 1.43, "centre's_neighbours": [{"atoms": "Zn2–Te5", "group": "TeH, which leaves", "length_ang": 2.63, "bond_order": 0.37, "charge": -0.71}, {"atoms": "Zn2–O1", "group": "OH", "length_ang": 1.961, "bond_order": 0.18, "charge": -1.13, "hydrogen_bonds_accepted": 1, "angle_from_the_leaving_atom": 117}, {"atoms": "Zn2–O4", "group": "OH", "length_ang": 1.976, "bond_order": 0.17, "charge": -1.03, "hydrogen_bonds_accepted": 2, "angle_from_the_leaving_atom": 116}, {"atoms": "Zn2–O9", "group": "OH₂", "length_ang": 2.133, "bond_order": 0.09, "charge": -0.85, "hydrogen_bonds_accepted": 0, "angle_from_the_leaving_atom": 110}]}, {"point": "saddle 1", "what": "Between the two ends of its descents, Zn2–O4 forms and Zn2–Te5 breaks.", "unstable_mode_per_cm": "39i", "that_mode_mostly_changes": ["Zn2–Te5"], "free_energy_at_25_C_kJ_per_mol": {"ωB97M-V": 11.4, "PBE0-D3(BJ)": 13.1, "r²SCAN-D4": 6.6, "LC-ωPBE-D3(BJ)": 19.9, "ωB97M-V in C-PCM": -3.9}, "energy_without_thermal_terms_by_ωB97M-V_kJ_per_mol": -75.6, "centre": "Zn2", "centre's_charge": 1.52, "centre's_neighbours": [{"atoms": "Zn2–Te5", "group": "TeH, which leaves", "length_ang": 3.492, "bond_order": 0.06, "charge": -0.83}, {"atoms": "Zn2–O1", "group": "OH", "length_ang": 1.91, "bond_order": 0.26, "charge": -1.21, "hydrogen_bonds_accepted": 0, "angle_from_the_leaving_atom": 88}, {"atoms": "Zn2–O3", "group": "OH", "length_ang": 1.956, "bond_order": 0.21, "charge": -1.03, "hydrogen_bonds_accepted": 2, "angle_from_the_leaving_atom": 89}, {"atoms": "Zn2–O4", "group": "OH₂", "length_ang": 2.173, "bond_order": 0.09, "charge": -0.83, "hydrogen_bonds_accepted": 0, "angle_from_the_leaving_atom": 163}, {"atoms": "Zn2–O8", "group": "OH₂", "length_ang": 2.091, "bond_order": 0.12, "charge": -0.84, "hydrogen_bonds_accepted": 0, "angle_from_the_leaving_atom": 74}]}, {"point": "the products' complex", "molecules": "ZnH₆O₄ + TeH⁻ + 3 H₂O", "free_energy_at_25_C_kJ_per_mol": {"ωB97M-V": 4.9, "PBE0-D3(BJ)": 1.2, "r²SCAN-D4": -2.2, "LC-ωPBE-D3(BJ)": 9.5, "ωB97M-V in C-PCM": -12.0}, "energy_without_thermal_terms_by_ωB97M-V_kJ_per_mol": -79.0, "centre": "Zn2", "centre's_charge": 1.54, "centre's_neighbours": [{"atoms": "Zn2–Te5", "group": "TeH, which leaves", "length_ang": 4.467, "bond_order": 0, "charge": -0.78}, {"atoms": "Zn2–O1", "group": "OH", "length_ang": 1.933, "bond_order": 0.23, "charge": -1.12, "hydrogen_bonds_accepted": 1}, {"atoms": "Zn2–O3", "group": "OH", "length_ang": 1.922, "bond_order": 0.24, "charge": -1.1, "hydrogen_bonds_accepted": 1}, {"atoms": "Zn2–O4", "group": "OH₂", "length_ang": 2.101, "bond_order": 0.11, "charge": -0.84, "hydrogen_bonds_accepted": 0}, {"atoms": "Zn2–O8", "group": "OH₂", "length_ang": 2.069, "bond_order": 0.12, "charge": -0.85, "hydrogen_bonds_accepted": 0}], "imaginary_modes_counted_as_real_per_cm": ["37i"]}], "barrier": {"at_25_C_kJ_per_mol": {"ωB97M-V": 37.1, "PBE0-D3(BJ)": 44.4, "r²SCAN-D4": 43.2, "LC-ωPBE-D3(BJ)": 42.4, "ωB97M-V in C-PCM": 45.0}, "range_over_the_methods_kJ_per_mol": 7.9, "that_range_as_percent_of_ωB97M-V's_barrier": 21, "by_ωB97M-V_it_runs": "from the reactants' complex to saddle 1", "its_parts_by_ωB97M-V_kJ_per_mol": {"energy_in_a_vacuum": 79.2, "the_continuum": -41.3, "zero_point_energy": -1.2, "thermal_enthalpy": -0.5, "minus_T_times_entropy": 0.9}, "the_same_rise_by_the_structures'_B3LYP-D4_kJ_per_mol": 47.3}, "rates": [{"celsius": 25, "barrier_by_ωB97M-V_kJ_per_mol": 37.1, "log10_of_the_rate_per_second_with_1_mol_per_L_of_etchant": {"ωB97M-V": 6.3, "PBE0-D3(BJ)": 5.0, "r²SCAN-D4": 5.2, "LC-ωPBE-D3(BJ)": 5.4, "ωB97M-V in C-PCM": 4.9}}, {"celsius": 80, "barrier_by_ωB97M-V_kJ_per_mol": 37.1, "log10_of_the_rate_per_second_with_1_mol_per_L_of_etchant": {"ωB97M-V": 7.4, "PBE0-D3(BJ)": 6.3, "r²SCAN-D4": 6.5, "LC-ωPBE-D3(BJ)": 6.6, "ωB97M-V in C-PCM": 6.2}}], "net_reaction": {"about": "That bond's reaction with the neutral reagent, between separate molecules in the continuum with no explicit water, each at 1 mol/L but for water, which is pure. Against eight measured equilibria, ωB97M-V's net reactions are 28 kJ/mol (109%) too favourable for the four in which HF replaces a borate's OH, and 6 (47%) off on average for the rest.", "smiles": "O + [OH][Zn](<-[OH2])(<-[OH2])[TeH] >> [OH][Zn]([OH])(<-[OH2])<-[OH2] + [TeH2]", "free_energy_at_25_C_kJ_per_mol": {"ωB97M-V": 69.8, "PBE0-D3(BJ)": 78.7, "r²SCAN-D4": 69.7, "LC-ωPBE-D3(BJ)": 72.6, "CCSD(T)": 69.2, "ωB97M-V in C-PCM": 78.6}, "energy_without_thermal_terms_by_ωB97M-V_kJ_per_mol": 93.0}, "starts_in_the_search": 9816, "series": ["Zn(OH)(H₂O)₂ bound to a chalcogen, in which what changes is the group that leaves", "Zn(OH)(H₂O)₂–TeH with each etchant"], "structures_ang": {"the separate cluster": ["O 1.523 -1.082 1.317", "Zn -0.017 -0.380 0.433", "O 0.580 -0.752 -1.582", "O 0.370 1.694 0.100", "Te -2.547 -0.658 0.869", "H 1.304 -1.358 2.218", "H -0.081 -0.477 -2.239", "H 0.741 -1.693 -1.764", "H 1.275 1.964 0.331", "H -0.212 2.276 0.617", "H -2.938 0.465 -0.301"], "the reactants' complex": ["O -0.993 -1.820 1.142", "Zn -0.941 0.124 1.397", "O 0.463 -2.244 -1.018", "O -0.821 1.133 -0.298", "Te -2.513 1.141 3.244", "O 1.581 1.829 -1.143", "O -0.944 -0.313 -2.508", "O 2.456 -0.577 -0.129", "O 1.099 0.256 2.006", "H -1.905 -2.130 1.053", "H 0.014 -1.658 -1.667", "H -0.111 -2.143 -0.195", "H -1.431 1.884 -0.284", "H -0.977 0.254 -1.678", "H -2.301 2.705 2.704", "H 1.515 1.903 -2.106", "H -1.855 -0.609 -2.650", "H 0.647 1.616 -0.830", "H 1.794 -1.222 -0.492", "H 2.260 0.265 -0.606", "H 1.282 -0.289 2.787", "H 1.680 -0.106 1.272"], "saddle 1": ["O 2.006 -2.312 1.115", "Zn 0.749 -1.034 0.455", "O -0.579 0.107 1.325", "O -0.634 -2.404 -0.513", "Te 3.149 1.433 1.047", "O -0.367 2.588 0.408", "O -1.174 1.267 -1.897", "O 1.086 -0.126 -1.398", "O -2.578 -0.529 -0.250", "H 2.757 -1.818 1.475", "H -0.602 -0.020 2.284", "H 0.589 2.721 0.290", "H -0.764 -3.225 -0.013", "H -1.505 -1.938 -0.495", "H 4.482 0.908 0.187", "H -0.428 1.681 0.834", "H -1.823 0.663 -1.474", "H -0.944 1.891 -1.167", "H 0.265 0.374 -1.675", "H 1.738 0.565 -1.153", "H -3.469 -0.554 0.128", "H -1.954 -0.239 0.486"], "the products' complex": ["O 1.722 -2.148 0.890", "Zn 0.311 -0.847 0.656", "O -1.030 -0.237 1.890", "O -0.594 -1.534 -1.111", "Te -0.906 1.514 -2.936", "O 1.487 -3.244 -1.503", "O 0.745 2.930 1.464", "O 1.211 0.830 -0.156", "O -1.823 2.129 1.078", "H 0.924 3.784 1.041", "H -1.730 -0.897 1.998", "H 1.250 -4.182 -1.445", "H -0.684 -0.791 -1.756", "H 0.058 -2.176 -1.494", "H -2.276 1.794 -2.020", "H 1.653 -2.948 -0.554", "H 1.548 -2.730 1.644", "H -0.232 2.782 1.356", "H 0.696 1.079 -0.964", "H 1.137 1.626 0.440", "H -1.878 2.076 0.110", "H -1.587 1.192 1.373"]}, "run_times": ["search by a learned potential (OrbMol-v2) plus a model of solvation, 7 runs (11 to 22 atoms): 84 to 722 s each on 16 vCPUs (AMD EPYC, Intel Xeon).", "convergence of saddles, with the descents to their ends, by B3LYP-D4 in C-PCM water, in PySCF (22 atoms): 475 s on 8 vCPUs (AMD EPYC).", "relaxation of the lowest candidates by B3LYP-D4 in C-PCM water, in PySCF, 2 runs (22 atoms): 248 to 468 s each on 8 vCPUs (AMD EPYC, Intel Xeon).", "vibrations by B3LYP-D4 in C-PCM water, in PySCF, 3 runs (22 atoms): 491 to 572 s each on 16 vCPUs (AMD EPYC).", "def2-TZVPD single points in PySCF, in four functionals in SMD water, and in ωB97M-V also in C-PCM and a vacuum, 8 runs (3 to 22 atoms): 14 to 954 s each on 4 vCPUs (AMD EPYC, Intel Xeon).", "relaxation of the lowest candidates by B3LYP-D4 in C-PCM water, in PySCF, 5 runs (3 to 11 atoms): 14 to 239 s each on 4 vCPUs (AMD EPYC).", "vibrations by B3LYP-D4 in C-PCM water, in PySCF, 5 runs (3 to 11 atoms): 7 to 234 s each on 4 vCPUs (AMD EPYC, Intel Xeon).", "search by a learned potential (OrbMol-v2) plus a model of solvation, 2 runs (3 atoms): 10 to 13 s each on 4 vCPUs (AMD EPYC)."]}